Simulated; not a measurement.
{"title": "GeH₃C₄H₉(g) → GeH₂C₄H₉* + H*, at an adatom and the nearest rest atom (bare Si and bare Si) on Si(111)-2×2 with adatoms", "sort": "dissociative adsorption", "process": "epitaxy on Si from the vapour, or its doping, pretreatment or contamination", "equation": "GeH₃C₄H₉(g) → GeH₂C₄H₉* + H*", "surface": "Si(111)-2×2 with adatoms: one adatom over a second-layer atom (the T4 site) and one rest atom in each 2×2 unit, as a model of the clean face's larger reconstruction. It is clean. The site is an adatom and the nearest rest atom (Si and Si), which are bare. In the equation, * marks a group on the surface.", "molecules": ["isobutylgermane"], "series": [{"series": "dissociative adsorption, as the reaction changes (crystal: Si; face: (111)-2×2 with adatoms; cover of the other sites: none; at an adatom and the nearest rest atom (bare Si and bare Si))", "what_changes": "the reaction", "here": "GeH₃C₄H₉(g) → GeH₂C₄H₉* + H*"}, {"series": "dissociative adsorption, as the face changes (reaction: GeH₃C₄H₉(g) → GeH₂C₄H₉* + H*; crystal: Si; cover of the other sites: none)", "what_changes": "the face", "here": "(111)-2×2 with adatoms, at an adatom and the nearest rest atom (bare Si and bare Si)"}, {"series": "dissociative adsorption, as the crystal changes (reaction: GeH₃C₄H₉(g) → GeH₂C₄H₉* + H*; face: (111)-2×2 with adatoms; cover of the other sites: none; site: an adatom and the nearest rest atom)", "what_changes": "the crystal", "here": "Si, at an adatom and the nearest rest atom (bare Si and bare Si)"}], "method": {"slab": "The slab has 8 atomic layers, and was built at the bulk's r²SCAN+rVV10 lattice constants. Its lowest two layers are held, as is the underside's ending of H. The top's reconstruction and cover were chosen, and weren't tested against others. For this record DFT relaxed all but the 36 held atoms of the slab's 111 (Si₉₉H₁₂), in a periodic cell of 13.31 by 13.31 Å at 60° (1.54 nm²) that is 30 Å high.", "dft": "Plane-wave PAW DFT in our DFT code, with a cutoff of 510 eV (around which the plane waves fade out), a 2×2 mesh of k-points shifted from Γ by 0.5 and 0.5 of a step, Gaussian smearing of 0.02 eV and a dipole correction. Each gas is one molecule in a box, at the same cutoff. Structures were converged on r²SCAN+rVV10's own forces, to 0.03 eV/Å unless a doubt says otherwise, by our optimiser, in which a learned potential only chooses the next point. Each energy is then a single point with a search for lower electronic states, magnetic ones included. The values in HSE06-D3(BJ), rev-vdW-DF2 and RPBE are such single points on r²SCAN+rVV10's structures, and not those methods' own minima or saddles. RPBE has no dispersion term, so can put a state that dispersion binds, as it does a large adsorbed molecule, far too high.", "search": "Paths were searched with the potential PET-MAD (PET-MAD-S 1.6, learned from r²SCAN without spin), with D3(BJ) added. From 4 choices of reacting atoms it relaxed 112 poses with the bonds half made, tried to climb from 17 of them to saddles, and drove the bonds from 10 other starts, and found 9 paths, repeats included. The choices were of these sorts: GeH₂C₄H₉ goes to the Si adatom and H to the Si rest atom; GeH₂C₄H₉ goes to the Si rest atom and H to the Si adatom. 3 of the lowest paths were then tried in DFT. The record gives one that runs downhill from the gas if there is one, and otherwise the lowest, preferring those without side reactions. Each saddle has a negative curvature in DFT, and was followed down on both sides. A lower path, or another reaction altogether, may exist. Any barrier between the gas and the path's start wasn't searched for in DFT.", "zero_point_terms": "They are harmonic, from the vibrations of 16 atoms at and around the reacting bonds, with all the others held. Each is for r²SCAN+rVV10's own states, and needn't suit a method whose value is between others. None is given for a value whose free molecule isn't wholly among those atoms.", "warnings": "The optimiser's points go through the program's interface for dynamics, which can warn of a trajectory's energy whenever the search jumps to an unrelated structure. A real change of electronic state at a given structure shows against its single point, and is then listed as a doubt."}, "known_errors": ["This sort of step missed our check against measurements. Against 3 measured activation energies of hydrides' and HCl's sticking on Si(001) and Ge(001), with zero-point terms added and the lowest of our mechanisms for each, r²SCAN+rVV10 was off by 0.33 eV on average (98% of their mean size), and too low in each. On the same structures the error was 0.26 eV (77%) in HSE06-D3(BJ), 0.21 eV (62%) in rev-vdW-DF2, 0.19 eV (57%) in RPBE. An apparent activation energy of sticking is only a rough measure of the saddle's energy from the gas.", "In 94 random steps of this kind, a second search with two to four times the tries found a path more than 0.1 eV lower, or one with no barrier, in 6, where barriers averaged 1.0 eV. Six slower ones hadn't ended, and neither search can find a mechanism that wasn't among its routes.", "On our structures, mostly of non-metals, VASP's single points repeated 133 of r²SCAN+rVV10's barriers to 0.008 eV on average (1% of their mean size), and 159 reaction energies to 0.012 eV (1%). A finer k-mesh moved such values by under 0.01 eV on average (under 1%), and by 0.17 eV at most.", "Energies are electronic ones, extrapolated to no smearing, with no zero-point, thermal or entropy terms and no spin–orbit coupling. They hold for this slab and coverage, and the slab's size wasn't varied for this case."], "doubts": ["Some of these results are doubtful; see the notes after them."], "reacting_bonds": {"site_and_mechanism": "GeH₂C₄H₉ goes to the Si adatom and H to the Si rest atom", "bonds_to_form": ["Ge112–Si110", "H126–Si3"], "bonds_to_break": ["Ge112–H126"]}, "outcome": "One saddle was found on the path.", "values": [{"quantity": "barrier", "definition": "The energy of the saddle less that of the path's start.", "eV": {"r²SCAN+rVV10": 0.77, "HSE06-D3(BJ)": 0.83, "rev-vdW-DF2": 0.72, "RPBE": 0.79}, "agreement": "The slab's 3 methods with dispersion span 0.11 eV, or 14% of r²SCAN+rVV10's value.", "zero_point_term_to_add_eV": {"r²SCAN+rVV10": -0.07}}, {"quantity": "saddle's energy from the gas", "definition": "The energy of the saddle less that of the reactants apart. It's negative where the saddle lies below the gas's level.", "eV": {"r²SCAN+rVV10": 0.23, "HSE06-D3(BJ)": 0.13, "rev-vdW-DF2": 0.19, "RPBE": 1.05}, "agreement": "The slab's 3 methods with dispersion agree on the sign, and span 0.10 eV, or 43% of r²SCAN+rVV10's value. RPBE, without dispersion, has the same sign as r²SCAN+rVV10."}, {"quantity": "reverse barrier", "definition": "The energy of the saddle less that of the path's end.", "eV": {"r²SCAN+rVV10": 2.44, "HSE06-D3(BJ)": 2.56, "rev-vdW-DF2": 2.2, "RPBE": 2.41}, "agreement": "The slab's 3 methods with dispersion span 0.36 eV, or 15% of r²SCAN+rVV10's value.", "zero_point_term_to_add_eV": {"r²SCAN+rVV10": -0.13}}, {"quantity": "largest rise", "definition": "Each method's own largest rise from one state to a later one, between the reactants and the products, among the states that it calculated. In r²SCAN+rVV10 it's from the path's start to the saddle.", "eV": {"r²SCAN+rVV10": 0.77, "HSE06-D3(BJ)": 0.83, "rev-vdW-DF2": 0.72, "RPBE": 1.05}, "agreement": "The slab's 3 methods with dispersion span 0.11 eV, or 14% of r²SCAN+rVV10's value.", "zero_point_term_to_add_eV": {"r²SCAN+rVV10": -0.07}}, {"quantity": "adsorption energy", "definition": "The energy of the path's start less that of the reactants apart. It's negative where the gas binds, before it reacts. Only places near the reacting sites were searched.", "eV": {"r²SCAN+rVV10": -0.54, "HSE06-D3(BJ)": -0.7, "rev-vdW-DF2": -0.54, "RPBE": 0.26}, "agreement": "The slab's 3 methods with dispersion agree on the sign, and span 0.16 eV, or 30% of r²SCAN+rVV10's value. RPBE, without dispersion, has the opposite sign to r²SCAN+rVV10."}, {"quantity": "reaction energy", "definition": "The energy of the path's end less that of the reactants apart. It's negative where the step releases energy. The product is the minimum in which this path ends, and may not be the lowest.", "eV": {"r²SCAN+rVV10": -2.2, "HSE06-D3(BJ)": -2.43, "rev-vdW-DF2": -2.01, "RPBE": -1.36}, "agreement": "The slab's 3 methods with dispersion agree on the sign, and span 0.42 eV, or 19% of r²SCAN+rVV10's value. RPBE, without dispersion, has the same sign as r²SCAN+rVV10."}, {"quantity": "reaction energy to the lowest product found", "definition": "The same equation's energy, to the lowest product of a separate search over sites and conformers, which a learned potential proposed and DFT relaxed. No path to that product was calculated. This case's series take this value. Its route or site, before it relaxed: GeH₂C₄H₉ goes to the Si adatom and H to the Si rest atom. In it Si3 is bonded to H126, Si15, Si14 and Si17; Si4 is bonded to Si16, Si13, Si18 and Si110; Si110 is bonded to Ge112, Si4, Si2, Si6 and Si16; Ge112 is bonded to H127, H128, C113 and Si110; H126 is bonded to Si3.", "eV": {"r²SCAN+rVV10": -2.27, "HSE06-D3(BJ)": -2.51, "rev-vdW-DF2": -2.07, "RPBE": -1.4}, "agreement": "The slab's 3 methods with dispersion agree on the sign, and span 0.44 eV, or 19% of r²SCAN+rVV10's value. RPBE, without dispersion, has the same sign as r²SCAN+rVV10."}], "rate_constants": {"about": "log₁₀ of rates in s⁻¹ over one saddle at one site, by harmonic transition-state theory. Each takes its method's energies, and r²SCAN+rVV10's quantum vibrations of the atoms that the zero-point terms cover, with those under 50 cm⁻¹ raised to that. The spread is that of the methods with dispersion. It isn't the whole error, since tunnelling, other paths, anharmonic motion and the other atoms' entropy are left out. None is given where a barrier is too low for the theory, or from a molecule that the method binds by under 3kT. They haven't been checked against measurements, and aren't rates of growth or etching.", "tables": [{"of": "From the path's start over the saddle. The molecule can desorb instead, so this doesn't rank gases by how readily they react.", "rates": [{"celsius": 400, "log10_per_second": {"r²SCAN+rVV10": 7.2, "HSE06-D3(BJ)": 6.7, "rev-vdW-DF2": 7.5, "RPBE": null}, "spread_in_decades": 0.8}, {"celsius": 600, "log10_per_second": {"r²SCAN+rVV10": 8.4, "HSE06-D3(BJ)": 8.1, "rev-vdW-DF2": 8.7, "RPBE": null}, "spread_in_decades": 0.6}, {"celsius": 800, "log10_per_second": {"r²SCAN+rVV10": 9.2, "HSE06-D3(BJ)": 8.9, "rev-vdW-DF2": 9.4, "RPBE": null}, "spread_in_decades": 0.5}, {"celsius": 1000, "log10_per_second": {"r²SCAN+rVV10": 9.8, "HSE06-D3(BJ)": 9.5, "rev-vdW-DF2": 9.9, "RPBE": null}, "spread_in_decades": 0.4}]}, {"of": "Backwards from the path's end over the saddle.", "rates": [{"celsius": 400, "log10_per_second": {"r²SCAN+rVV10": -3.8, "HSE06-D3(BJ)": -4.7, "rev-vdW-DF2": -2.0, "RPBE": -3.6}, "spread_in_decades": 2.7}, {"celsius": 600, "log10_per_second": {"r²SCAN+rVV10": 0.3, "HSE06-D3(BJ)": -0.5, "rev-vdW-DF2": 1.6, "RPBE": 0.4}, "spread_in_decades": 2.1}, {"celsius": 800, "log10_per_second": {"r²SCAN+rVV10": 2.8, "HSE06-D3(BJ)": 2.2, "rev-vdW-DF2": 3.9, "RPBE": 2.9}, "spread_in_decades": 1.7}, {"celsius": 1000, "log10_per_second": {"r²SCAN+rVV10": 4.6, "HSE06-D3(BJ)": 4.1, "rev-vdW-DF2": 5.5, "RPBE": 4.7}, "spread_in_decades": 1.4}]}]}, "notes": ["HSE06-D3(BJ)'s values are less sure, since the program warned of the saddle (dispersion reference change)."], "states": {"about": "All of these are r²SCAN+rVV10's, unless a key names another method. An atom's number is its place in the cell, and a bonded neighbour is any atom within about 1.3 times the sum of the covalent radii, which at a saddle can be a mere contact. Energies count from the surface before the step, with any arriving gas far away. An imaginary wavenumber is from DFT's curvature along a direction that the optimiser's model gave, so its size is a lower limit. Stiff vibrations are the harmonic ones above 1300 cm⁻¹, of the atoms around the reacting bonds alone. Bader's charges are left out where their basins were doubtful, and on a slab with covalent bonds between like atoms, where their signs can mislead. Löwdin's are on another scale, and are too positive by the electrons that their orbitals miss, as their mean shows. A slab's gap and edges are those of the whole thin slab at its k-points, surface states and underside included, so they aren't the material's own. Those points omit Γ, so they can overstate even the slab's gap, and serve only to compare states. Where a molecule has no bound empty level, its LUMO is a state of its box. The dipole is the whole cell's, and is positive where its positive end is on top.", "in_order": [{"state": "the surface before the step", "is": "a minimum", "bonded_neighbours_Å": {"Si3": "Si15 2.35, Si17 2.35, Si14 2.35", "Si110": "Si16 2.40, Si2 2.46, Si4 2.47, Si6 2.47"}, "loewdin_charges_e": {"Si3": -0.18, "Si110": 0.15, "mean of all atoms": 0.04}, "gap_eV": {"r²SCAN+rVV10": 0.8, "HSE06-D3(BJ)": 1.12}, "band_edges_from_the_vacuum_eV": {"r²SCAN+rVV10": {"highest_filled": -5.12, "lowest_empty": -4.32}, "HSE06-D3(BJ)": {"highest_filled": -5.25, "lowest_empty": -4.12}}, "dipole_e_Å": -0.23}, {"state": "the arriving gas", "is": "a molecule of GeC₄H₁₂", "lengths_Å": {"Ge112–H126": 1.53}, "stiff_vibrations_per_cm": [1446, 2127, 2136, 2138, 3015, 3064], "bonded_neighbours_Å": {"Ge112": "H128 1.53, H126 1.53, H127 1.53, C113 1.96", "H126": "Ge112 1.53"}, "loewdin_charges_e": {"Ge112": 0.52, "H126": -0.05, "mean of all atoms": 0.03}, "homo_lumo_gap_eV": {"r²SCAN+rVV10": 7.05, "HSE06-D3(BJ)": 7.29}}, {"state": "the path's start", "is": "a minimum", "energy_eV": -0.54, "lengths_Å": {"Ge112–Si110": 3.51, "H126–Si3": 4.74, "Ge112–H126": 1.57}, "stiff_vibrations_per_cm": [1425, 1789, 2121, 2153, 3003, 3055], "bonded_neighbours_Å": {"Si3": "Si17 2.35, Si15 2.36, Si14 2.36", "Si110": "Si16 2.44, Si2 2.44, Si6 2.45, Si4 2.48", "Ge112": "H127 1.52, H128 1.53, H126 1.57, C113 1.95", "H126": "Ge112 1.57"}, "loewdin_charges_e": {"Si3": -0.2, "Si110": 0.17, "Ge112": 0.57, "H126": -0.09, "mean of all atoms": 0.04}, "gap_eV": {"r²SCAN+rVV10": 0.8, "HSE06-D3(BJ)": 1.12}, "dipole_e_Å": 0.11}, {"state": "the saddle", "is": "a saddle", "energy_eV": 0.23, "lengths_Å": {"Ge112–Si110": 2.95, "H126–Si3": 1.91, "Ge112–H126": 1.73}, "angles_deg": {"H126–Ge112–Si110": 71, "Ge112–H126–Si3": 165}, "imaginary_wavenumber_per_cm": 703, "stiff_vibrations_per_cm": [1438, 1971, 2077, 2989, 3057], "bonded_neighbours_Å": {"Si3": "Si17 2.34, Si14 2.34, Si15 2.38", "Si110": "Si2 2.42, Si6 2.43, Si16 2.50, Si4 2.63, Ge112 2.95", "Ge112": "H127 1.54, H128 1.55, H126 1.73, C113 1.98, Si110 2.95", "H126": "Ge112 1.73"}, "loewdin_charges_e": {"Si3": -0.07, "Si110": 0.14, "Ge112": 0.37, "H126": -0.03, "mean of all atoms": 0.04}, "gap_eV": {"r²SCAN+rVV10": 0.47, "HSE06-D3(BJ)": 0.7}, "dipole_e_Å": -0.08}, {"state": "the path's end", "is": "a minimum", "energy_eV": -2.2, "lengths_Å": {"Ge112–Si110": 2.39, "H126–Si3": 1.5, "Ge112–H126": 4.67}, "stiff_vibrations_per_cm": [1442, 2095, 2106, 2145, 3008, 3062], "bonded_neighbours_Å": {"Si3": "H126 1.50, Si15 2.34, Si17 2.34, Si14 2.34", "Si110": "Ge112 2.39, Si2 2.45, Si4 2.47, Si6 2.47, Si16 2.69", "Ge112": "H127 1.53, H128 1.53, C113 1.97, Si110 2.39", "H126": "Si3 1.50"}, "loewdin_charges_e": {"Si3": 0.15, "Si110": 0.11, "Ge112": 0.4, "H126": -0.05, "mean of all atoms": 0.04}, "gap_eV": {"r²SCAN+rVV10": 0.72, "HSE06-D3(BJ)": 1.03}, "dipole_e_Å": 0.03}]}, "structures": {"about": "Positions in Å of the reacting groups and the atoms that hold them, with the vacuum along +z. The slab is periodic in its plane, so two bonded atoms may be printed a cell apart. The minima and saddles are r²SCAN+rVV10's.", "the path's start": "Si2 8.94 0.11 17.56; Si3 5.55 1.92 18.17; Si4 12.07 1.92 17.58; Si6 8.93 3.73 17.59; Si14 6.59 0.13 17.05; Si15 3.47 1.92 17.06; Si16 9.98 1.93 16.42; Si17 6.58 3.72 17.06; Si110 9.95 1.90 18.86; Ge112 8.17 1.33 21.82; C113 7.30 -0.31 21.20; C114 7.96 -1.61 21.66; C115 7.16 -2.81 21.17; H116 7.58 -3.75 21.52; H117 6.11 -2.76 21.49; H118 7.16 -2.84 20.07; C119 9.41 -1.71 21.20; H120 9.86 -2.65 21.52; H121 9.46 -1.68 20.10; H122 10.03 -0.90 21.58; H123 7.95 -1.62 22.76; H124 6.26 -0.25 21.53; H125 7.28 -0.27 20.10; H126 9.40 1.66 20.91; H127 7.26 2.55 21.71; H128 8.71 1.18 23.24", "the saddle": "Si2 8.95 0.10 17.52; Si3 5.67 1.92 18.01; Si4 12.02 1.92 17.64; Si6 8.94 3.74 17.55; Si14 6.63 0.05 16.98; Si15 3.46 1.92 17.12; Si16 9.99 1.93 16.44; Si17 6.62 3.79 16.98; Si110 9.73 1.91 18.93; Ge112 7.65 1.57 21.01; C113 6.52 0.00 21.43; C114 7.25 -1.29 21.79; C115 6.25 -2.37 22.16; H116 6.75 -3.29 22.47; H117 5.60 -2.05 22.98; H118 5.61 -2.61 21.30; C119 8.15 -1.78 20.65; H120 8.64 -2.72 20.91; H121 7.54 -1.95 19.75; H122 8.93 -1.05 20.40; H123 7.89 -1.09 22.66; H124 5.87 0.31 22.25; H125 5.88 -0.16 20.55; H126 6.88 1.89 19.49; H127 7.18 2.82 21.77; H128 9.04 1.24 21.62", "the path's end": "Si2 9.01 0.18 17.61; Si3 5.55 1.92 17.76; Si4 11.99 1.92 17.64; Si6 9.01 3.66 17.65; Si14 6.69 0.02 17.02; Si15 3.34 1.92 17.01; Si16 9.99 1.93 16.38; Si17 6.68 3.82 17.03; Si110 9.98 1.89 19.08; Ge112 9.65 1.61 21.42; C113 7.89 0.76 21.68; C114 7.92 -0.75 21.98; C115 6.51 -1.25 22.28; H116 6.51 -2.31 22.51; H117 6.06 -0.71 23.12; H118 5.86 -1.10 21.40; C119 8.52 -1.55 20.83; H120 8.55 -2.62 21.08; H121 7.92 -1.43 19.93; H122 9.55 -1.24 20.59; H123 8.54 -0.90 22.87; H124 7.39 1.29 22.50; H125 7.29 0.94 20.78; H126 5.52 1.92 19.26; H127 9.69 2.97 22.13; H128 10.74 0.73 22.02"}, "notes_on_the_results": {"doubts": ["Another proposed path, which might be lower, came to nothing in DFT. It reacted in another way first.", "One of the potential's lowest adsorbed complexes reacted as DFT relaxed it, by this step or another, so there may be a way with no barrier, or a deeper well before the saddle."]}, "run_times": ["relaxations with the learned potential PET-MAD and D3(BJ) (111 atoms): 31 s on 8 vCPUs (AMD EPYC).", "search for the step's paths with the learned potential PET-MAD and D3(BJ) (128 atoms): 2,794 s on 16 vCPUs (AMD EPYC).", "r²SCAN+rVV10 relaxation in our DFT code, with the learned potential PET-MAD choosing the steps, 9 runs (111 to 128 atoms): 46 to 546 s each on 16 vCPUs (AMD EPYC, Intel Xeon).", "r²SCAN+rVV10 single point in our DFT code, with a search for lower electronic states, 12 runs (111 to 128 atoms): 126 to 3,695 s each on 16 vCPUs (AMD EPYC, Intel Xeon, Intel Xeon 6975P-C).", "r²SCAN+rVV10 relaxation of a molecule in our DFT code, with the learned potential PET-MAD choosing the steps (17 atoms): 28 s on 8 vCPUs (AMD EPYC).", "r²SCAN+rVV10 single point of a molecule in our DFT code, with a search for lower electronic states (17 atoms): 31 s on 8 vCPUs (AMD EPYC).", "r²SCAN+rVV10 search for saddles and their ends in our DFT code, with the learned potential PET-MAD choosing the steps (128 atoms): 2,935 s on 16 vCPUs (AMD EPYC).", "search for the lowest product with the learned potential PET-MAD and D3(BJ) (128 atoms): 361 s on 16 vCPUs (Intel Xeon).", "rev-vdW-DF2 single point in our DFT code, with a search for lower electronic states, 2 runs (111 to 128 atoms): 88 to 260 s each on 16 vCPUs (AMD EPYC, AMD EPYC 9755).", "RPBE single point in our DFT code, with a search for lower electronic states, 2 runs (111 to 128 atoms): 73 to 215 s each on 16 vCPUs (AMD EPYC, AMD EPYC 9755).", "HSE06-D3(BJ) single point in our DFT code, with a search for lower electronic states (128 atoms): 31 s on one H100.", "rev-vdW-DF2 single point of a molecule in our DFT code, with a search for lower electronic states (17 atoms): 20 s on 8 vCPUs (AMD EPYC).", "RPBE single point of a molecule in our DFT code, with a search for lower electronic states (17 atoms): 12 s on 8 vCPUs (AMD EPYC).", "HSE06-D3(BJ) single point of a molecule in our DFT code, with a search for lower electronic states (17 atoms): 27 s on 8 vCPUs (AMD EPYC).", "HSE06-D3(BJ) single point in our DFT code, with a search for lower electronic states (111 atoms): 20 s on one H200.", "rev-vdW-DF2 single points on 3 structures in our DFT code, with a search for lower electronic states (128 atoms): 389 s on 16 vCPUs (AMD EPYC).", "RPBE single points on 3 structures in our DFT code, with a search for lower electronic states (128 atoms): 975 s on 16 vCPUs (Intel Xeon).", "HSE06-D3(BJ) single points on 3 structures in our DFT code, with a search for lower electronic states (128 atoms): 80 s on one H100.", "r²SCAN+rVV10 force constants by finite differences in our DFT code, 4 runs (111 to 128 atoms): 598 to 2,356 s each on 16 vCPUs (AMD EPYC, Intel Xeon 6975P-C).", "r²SCAN+rVV10 force constants by finite differences in our DFT code (17 atoms): 189 s on 8 vCPUs (AMD EPYC)."]}